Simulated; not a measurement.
{"formula": "GaSbO3", "space_group": "R-3", "property": "effective masses", "method": {"name": "r²SCAN+rVV10 without spin–orbit coupling or phonons, as the bare bands' conductivity masses, averaged over each edge's carriers at 300 K", "program": "The DFT code and BoltzTraP2 26.3.1", "known_error": "In our tests against HSE06 with spin–orbit coupling, r²SCAN's mean masses were 8% off for the electrons of 12 semiconductors and 13% off for the holes of nine, which were mostly too light."}, "notes": ["A carrier's mass is the harmonic mean over directions.", "The distance to the next band is the least at one k-point, among the states within 0.1 eV of the edge.", "Coordinates of k are in the reciprocal axes of the conventional cell.", "The remaining notes are on the crystal's structure and ground state.", "The gap in r²SCAN+rVV10 is typically 20 to 30% too narrow, by our tests."], "values": {"electron_mass_mₑ": 1.2, "electron_masses_by_direction_mₑ": {"in the ab plane": 0.93, "along c": 3.2}, "electron_density_of_states_mass_mₑ": 4.4, "effective_density_of_conduction_states_at_300_K_per_cm3": 2.3e+20, "conduction_bottom_at": "near k = (0.33, 0.28, 0.42)", "distance_to_the_next_conduction_band_eV": 0.81, "hole_mass_mₑ": 0.99, "hole_masses_by_direction_mₑ": {"in the ab plane": 1.0, "along c": 0.96}, "hole_density_of_states_mass_mₑ": 0.93, "effective_density_of_valence_states_at_300_K_per_cm3": 2.2e+19, "valence_top_at": "Γ", "distance_to_the_next_valence_band_eV": 1.0}, "structure": {"cell": {"a": 5.007, "c": 20.246}, "sites": [["Ga", "6c", 0, 0, 0.1667], ["Sb", "6c", 0, 0, 0.3995], ["O", "18f", 0.0004, 0.3464, 0.5537]], "relaxed_in": "r²SCAN+rVV10", "starting_structure": "a calculated one from the Open Quantum Materials Database"}, "ground_state": {"method": "r²SCAN+rVV10", "program": "dft", "energy_above_hull_meV_per_atom": 23, "magnetic_order": "none"}, "run_times": {"this_property": ["r²SCAN+rVV10 single point with band energies, 2 runs (10 atoms, 81 k-points): 8 s (bands at 1 k-point) and 14 s (bands at 56 k-points) on 4 vCPUs (AMD EPYC).", "r²SCAN+rVV10 single point with band energies, 4 runs (10 atoms, 81 k-points): from 9 s (bands at 320 k-points) to 14 s (bands at 286 k-points) on 16 vCPUs (AMD EPYC), summing to 45 s.", "BoltzTraP2, band interpolation and Boltzmann transport (10 atoms, 2 bands, 557 irreducible k-points): 4 s on 4 vCPUs (AMD EPYC).", "Together these used 14 vCPU-minutes."]}}